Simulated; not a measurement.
{"formula": "BiOBr", "space_group": "P4/nmm", "property": "the optical frequencies, with the atoms that move in each", "method": {"name": "lattice dynamics at Γ, starting from the crystal as relaxed in BEEF-vdW", "program": "VASP 6.6.1", "run_in": "BEEF-vdW", "as_run": ["VASP calculated the vibrations at Γ from displacements in BEEF-vdW, for the relaxed crystal."], "in_general": "The harmonic frequencies at the zone centre of the primitive cell are calculated in the ground state's own method and magnetic order, for a metal or an insulator. They leave out the longitudinal shift, anharmonicity and the rest of the zone, so they can't show that a crystal is stable. Against 15 or more crystals' measurements, r²SCAN's and HSE06's highest frequency was typically 2 or 3% off, more if soft. Our DFT code gives the force constants, or VASP the forces on displaced atoms, from which our own scripts take them. The scripts impose the crystal's symmetry and the acoustic sum rule, and find the modes."}, "notes": ["VASP calculated the vibrations at Γ from displacements in BEEF-vdW, for the relaxed crystal."], "structure": {"origin_choice": 2, "cell": {"a": 3.981, "c": 8.967}, "sites": [["Bi", "2c", 0.25, 0.25, 0.1414], ["O", "2a", 0.75, 0.25, 0], ["Br", "2c", 0.25, 0.25, 0.6768]], "relaxed_in": "BEEF-vdW", "starting_structure": "a measured one from the Crystallography Open Database"}, "values": {"lowest_optical_vibration_at_Γ_in_cm⁻¹": 43, "highest_vibration_at_Γ_without_the_longitudinal_shift_in_cm⁻¹": 451}, "notes_on_the_results": {"notes": ["Optical vibrations at Γ in cm⁻¹, each with the element that has the largest share of its kinetic energy: 43 (×2, 70% Br), 54 (×2, 71% Bi), 69 (×2, 71% Br), 101 (85% Br), 104 (73% Br), 155 (85% Bi), 246 (×2, 94% O), 354 (100% O), 407 (×2, 100% O), 451 (94% O). In a polar crystal these are the transverse frequencies.", "Each element's frequency in cm⁻¹, if one of its atoms moved in every primitive cell, all in step, with the other atoms held, as a root mean square over sites and directions: Bi 88, O 356 and Br 78. That leaves out the forces between an atom and its own copies, the nearest 4.0 Å away, so an atom that moved alone could be far faster. The root mean square of all the frequencies at Γ, with the three acoustic ones as zero, is 217 cm⁻¹."]}, "run_times": {"this_calculation": ["VASP, BEEF-vdW forces in one displaced cell for Γ phonons, 8 runs (6 atoms, 100 k-points): 36 to 75 s each on 16 vCPUs, summing to 6.9 min."]}}